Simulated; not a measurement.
{"formula": "Ca2Zr3O8", "space_group": "C2/m", "property": "point defect", "of": {"defect": "La on Ca's site"}, "method": {"name": "HSE06 supercell at one k-point, with the atoms held where r²SCAN left them after a search in PBEsol, and corrected for its size", "program": "VASP 6.6.1, with our DFT code for the band gap and the permittivities, and pydefect 0.10.1 for the correction"}, "notes": ["Charges from +1 to −1 were calculated, in a supercell of 65 atoms whose images lie 9.7 Å apart. There, at one mean-value k-point, away from Γ, VASP relaxed ten defect structures with PBEsol, and then, with r²SCAN, the best at each charge that the defect held. A relaxation stops, often at its first step in the second functional, once it is predicted to gain under 4 meV more in the first or 8 meV in the second, and that gain is counted. One that runs out of steps may have up to 50 meV left. The size correction (after Kumagai and Oba) uses a static permittivity of 10.7 to 19.2 by axis.", "Only the nearest neighbours are listed, so longer bonds may be left out.", "The remaining notes are on the crystal's structure and ground state.", "The gap in r²SCAN is typically 20 to 30% too narrow, by our tests."], "caution": "Some of these results are doubtful; see the notes after them.", "values": {"host_band_gap_eV": 5.39, "stable_charges": [1, 0], "further_charges_may_be_stable": true, "transition_levels": [{"charges": "+1/0", "above_valence_band_eV": null, "below_conduction_band_eV": null}]}, "structure": {"cell": {"a": 11.301, "b": 6.514, "c": 5.422, "beta": 111.2}, "sites": [["Ca", "4i", 0.2799, 0, 0.849], ["Zr", "2a", 0, 0, 0], ["Zr", "4h", 0, 0.2639, 0.5], ["O", "4i", 0.1017, 0, 0.4138], ["O", "4i", 0.3968, 0, 0.5687], ["O", "8j", 0.1109, 0.2185, 0.8974]], "relaxed_in": "r²SCAN", "starting_structure": "a calculated one from the Open Quantum Materials Database"}, "ground_state": {"method": "r²SCAN", "program": "our DFT code", "energy_above_hull_meV_per_atom": 59, "magnetic_order": "none"}, "notes_on_the_results": {"notes": ["VASP then ran HSE06 on two of the defect's structures and on the perfect cell, with the atoms held. Those are the states that were stable in r²SCAN or might become so, with any other spin that lay lowest in PBEsol but that neither of the two could hold, and the hybrid hasn't tested any other charge. The valence-band top is the perfect cell's highest level, moved by r²SCAN's step from its k-point to the true top, and the gap of 5.4 eV is HSE06's by our DFT code.", "As the Fermi level rises through the gap, the defect's charge goes from +1 to 0. (+1/0) isn't settled: at a charge of 0, the study in r²SCAN, with self-interaction taken out, traps its electron, and the hybrid binds it less than that study does, and by under 0.6 eV if at all, on a structure from that study. It isn't known whether the defect can turn negative.", "Counting from the valence-band top, the study from r²SCAN's energies, in the same gap, has (+1/0) at 4.81 eV. That study's energy at a charge of 0 isn't plain r²SCAN's, whose self-interaction tends to spread a carrier. The trapped electron's energy is taken from its orbital, as calculated in the same structure without that carrier. Not all of that study's levels are settled.", "At a charge of +1, it has 6 O at 2.36 to 2.49 Å, where Ca had 6 O at 2.35 to 2.49 Å.", "With self-interaction taken out, the study in r²SCAN traps an electron 0.58 eV from the conduction-band bottom, at a charge of 0. Methods can differ by half an eV or more on such a carrier, even on one structure.", "Where La has a partly filled d or f shell, its levels are less sure, since its structures and spins come from semilocal functionals, and a hybrid too can misplace such a shell. At a charge of −1 the extra electrons spread widely from each of the search's usual starting structures that settled in PBEsol, whose conduction band lies too low. So four distorted starting structures were relaxed again at a k-point where that band lies 0.23 eV higher. None gave a settled structure with those electrons localised in the gap. A DX centre isn't ruled out.", "These further numbers aren't settled. A state at a charge of 0 isn't counted, since a carrier is bound less than in r²SCAN with its self-interaction taken out. If it is counted, then by HSE06's own states, at +1 and 0, (+1/0) lies 0.15 eV below the conduction-band bottom. The energy of so spread an electron depends on the cell. At its one k-point, the perfect crystal's lowest empty level lies 0.19 eV above the conduction-band bottom, and the electron gains up to 0.14 eV by exchange with itself.", "No starting structure put a second electron into the first one's distortion, so a state with two may lie lower than any here, which would deepen its level or add one.", "HSE06 often makes so wide a gap too narrow, by a few tenths of an eV or, in the widest, by over 2 eV, so levels may lie further from one edge or both than is given, and one just inside the true gap may be missed.", "The remaining notes are on the crystal's structure and ground state.", "Learned potentials relaxed some other structures of this formula and put them higher, and DFT didn't calculate them, so one may still be lower."], "on_the_method": {"known_error": "Twenty donors' levels were 0.13 eV from measured ones on average, but the eight deeper than 0.1 eV were 0.3 off and the worst 1.2."}}, "run_times": {"this_property": ["Our DFT code, r²SCAN single point (13 atoms, 60 k-points): 6 s on 4 vCPUs (Intel Xeon Platinum 8488C).", "Our DFT code, HSE06 single point with band energies (13 atoms, 30 k-points, bands at 6 k-points): 40 s on 16 vCPUs (AMD EPYC).", "Our DFT code, r²SCAN single point with band energies (13 atoms, 135 k-points, bands at 4 k-points): 13 s on 4 vCPUs (Intel Xeon 6975P-C).", "Our DFT code, r²SCAN DFPT Γ-point phonons, permittivity and Born charges with their ground state (13 atoms, 60 k-points, further k-points of its own for the field's response): 16 s on 16 vCPUs (AMD EPYC).", "pydefect, finite-size charge corrections, 18 runs: 2 to 4 s each on 4 vCPUs (AMD EPYC), summing to 45 s.", "Its runs, timed or not, include those on the perfect crystal, and the semilocal search for the defect's structures."]}}